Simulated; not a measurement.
{"formula": "K2Ag2SnSe4", "space_group": "P2/c", "property": "Mössbauer parameters", "of": {"nucleus": "119Sn"}, "method": {"name": "r²SCAN+rVV10", "program": "dft", "known_error": "In our tests its isomer shifts missed 27 measured ones by 0.12 mm/s on average, and its splittings were typically a quarter off, and too large for tin(II)."}, "notes": ["The parameters are for atoms at rest. Velocities are for the γ ray of 23.87 keV. The splitting has the sign of eQVzz, for the excited level's tabulated quadrupole moment Q of −132 mb (Stone, IAEA, INDC(NDS)-0833, 2021).", "The isomer shift is against CaSnO₃ or SnO₂, from the density at the nucleus by a straight line that is fitted to the measured shifts of 27 sites. How well it ranks similar crystals hasn't been tested.", "Spin–orbit coupling is left out, which can move the gradients at and beside Sn. In our tests it moved some heavy elements' by next to nothing, and Bi's in Bi₂Se₃ by over half.", "The remaining notes are on the crystal's structure and ground state.", "r²SCAN+rVV10 puts Cu's and Ag's filled d levels too high, so such a compound's gap is typically 0.6 to 1.1 eV too narrow, and can close."], "structure": {"cell": {"a": 7.582, "b": 5.812, "c": 12.249, "beta": 113.65}, "sites": [["K", "2a", 0, 0, 0], ["K", "2e", 0, 0.4759, 0.25], ["Ag", "4g", 0.5019, 0.2495, 0.0298], ["Sn", "2f", 0.5, 0.7489, 0.25], ["Se", "4g", 0.2629, 0.0294, 0.8092], ["Se", "4g", 0.2638, 0.4762, 0.5739]], "relaxed_in": "r²SCAN+rVV10", "starting_structure": "a measured one from the Crystallography Open Database"}, "values": {"sites": {"Sn": {"isomer_shift_mm_per_s": 1.58, "quadrupole_splitting_mm_per_s": 0.35, "Vzz_1e21_V_per_m2": -4.12, "asymmetry": 0.39, "Vzz_axis": "at 49° to its shortest bond (to Se)"}}}, "ground_state": {"method": "r²SCAN+rVV10", "program": "dft", "energy_above_hull_meV_per_atom": 0, "magnetic_order": "none"}, "notes_on_the_results": {"notes": ["By Löwdin's projections, Sn's valence shell holds 1.25 s and 2.11 p electrons, of which the p orbital along the axis of Vzz holds 0.71 electrons, and the two across it 0.70 each on average. These counts move charge from anions to cations, so they compare only between sites with like neighbours, and to about 0.03 electron. In our tests an imbalance of under 0.2 electron followed the gradient poorly. In a few test crystals an s electron was worth about +3.6 mm/s of shift, and a p electron −0.4."]}, "run_times": {"this_property": ["r²SCAN+rVV10 single point with electric field gradients (18 atoms, 80 k-points): 16 s on 16 vCPUs (AMD EPYC).", "r²SCAN+rVV10 single point (18 atoms, 80 k-points): 25 s on 16 vCPUs (AMD EPYC).", "Together these used 11 vCPU-minutes."]}}